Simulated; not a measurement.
{"formula": "BaGa2Se4", "space_group": "Cccm", "property": "self-trapping of a carrier as a small polaron", "of": {"carrier": "electron"}, "method": {"name": "r²SCAN+rVV10 supercell at one k-point, searched from several distortions in PBEsol, with the carrier's self-interaction avoided by taking its energy from an orbital of the distorted, neutral cell and its forces from a run with a twentieth of it, and corrected for the cell's size", "program": "VASP 6.6.1, with our DFT code for the permittivities, and pydefect 0.10.1 for the correction", "known_error": "In 34 cases in oxides and halides, of which only three were free holes, it agreed with measurement on whether a carrier traps itself."}, "notes": ["A starting distortion around a single atom was calculated for Ga, and for no other element.", "The remaining notes are on the crystal's structure and ground state.", "The gap in r²SCAN+rVV10 is typically 20 to 30% too narrow, by our tests."], "values": {"trapping_energy_eV": 0.0}, "structure": {"cell": {"a": 6.269, "b": 11.285, "c": 11.334}, "sites": [["Ba", "4a", 0, 0, 0.25], ["Ga", "8l", 0.0007, 0.2573, 0], ["Se", "8k", 0.25, 0.25, 0.163], ["Se", "8l", 0.2405, 0.9131, 0]], "relaxed_in": "r²SCAN+rVV10", "starting_structure": "a calculated one from the Materials Project"}, "ground_state": {"method": "r²SCAN+rVV10", "program": "our DFT code", "energy_above_hull_meV_per_atom": 0, "magnetic_order": "none"}, "notes_on_the_results": {"notes": ["The supercell has 56 atoms, and its images lie 12.5 Å apart. In that cell, at one mean-value k-point, away from Γ, VASP relaxed two starting distortions with PBEsol, and then with r²SCAN+rVV10 the lowest that stayed localised and the likeliest that didn't. In r²SCAN+rVV10, at that k-point, the undistorted cell's lowest empty orbital is 52% on Ga, 37% on Se and 11% on Ba, counting only what lies within spheres about the atoms, which would miss much of it if it is s-like.", "No self-trapped electron was found. Held on a single Ga (one with 4 Se neighbours), it costs 0.40 eV more than a free electron at the conduction-band bottom, and is on the verge of spreading out. So the trapping energy is given as 0. A large polaron, wider than the cell, isn't ruled out."]}, "run_times": {"this_property": ["Our DFT code, r²SCAN single point, 2 runs (14 atoms): 8 s (24 k-points) and 24 s (108 k-points) on 4 vCPUs.", "Our DFT code, r²SCAN single point with band energies, 3 runs (14 atoms, 24 k-points): from 9 s (bands at 6 k-points) to 20 s (bands at 50 k-points) on 4 vCPUs, summing to 45 s.", "Our DFT code, r²SCAN DFPT Γ-point phonons, permittivity and Born charges with their ground state (14 atoms, 48 k-points, further k-points of its own for the field's response): 2.1 min on 16 vCPUs (Intel Xeon).", "pydefect, finite-size charge corrections, 2 runs: 2 s each on 4 vCPUs (Intel Xeon)."]}}